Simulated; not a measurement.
{"formula": "MgHf2Ga9", "space_group": "P4/mmm", "property": "Bader charges", "method": {"name": "r²SCAN, with Bader's analysis of the density", "program": "our DFT code", "known_error": "In our tests on over 100 crystals, our DFT code's and VASP's mean charges of an element differed by 0.01 e in the median, and by about 0.3 e at most, in perchlorates, where our DFT code's match a calculation with all the electrons."}, "notes": ["Sites are numbered by element in the order of the structure's list, and are given only where an element's atoms differ by 0.05 e or more.", "A Bader charge is not an oxidation state: in a salt it's usually smaller, and in an alloy it also counts how the atoms share the space.", "Our own script averages the atoms' charges, and gives any maximum of the density on a bond between two like atoms of a non-metal or metalloid to those atoms.", "Electrons between the atoms, as in an electride, count as an atom's unless the density has a maximum there.", "The values leave out spin–orbit coupling."], "structure": {"cell": {"a": 4.056, "c": 12.419}, "sites": [["Mg", "1a", 0, 0, 0], ["Hf", "2g", 0, 0, 0.339], ["Ga", "1c", 0.5, 0.5, 0], ["Ga", "2e", 0, 0.5, 0.5], ["Ga", "2h", 0.5, 0.5, 0.3334], ["Ga", "4i", 0, 0.5, 0.1667]], "relaxed_in": "r²SCAN", "starting_structure": "a calculated one from the Alexandria database"}, "values": {"mean_charges_e": {"Mg": 1.61, "Hf": 1.32, "Ga": -0.47}, "charges_of_unlike_sites_e": {"Ga1": -0.56, "Ga2": -0.47, "Ga3": -0.47, "Ga4": -0.45}, "mean_basin_volumes_Å3": {"Mg": 5.9, "Hf": 15.0, "Ga": 18.7}}, "ground_state": {"method": "r²SCAN", "program": "our DFT code", "energy_above_hull_meV_per_atom": 73, "magnetic_order": "none"}, "run_times": {"this_property": ["Our DFT code, r²SCAN single point with Bader charges (12 atoms, 432 k-points): 29 s on 4 vCPUs (AMD EPYC)."]}}